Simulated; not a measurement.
{"formula": "BaMg2As2", "space_group": "P-3m1", "property": "band gap under pressure", "method": {"name": "r²SCAN+rVV10, from cells of slightly less and more volume with the shape and atoms relaxed, at 0 K", "program": "dft", "known_error": "In our tests of r²SCAN on nine mostly stiff crystals without moments, the gap's dE/d ln V was on average 1.0 eV from the measured one and its dE/dP 7 meV per GPa, though a soft crystal's error per GPa can be many times that."}, "notes": ["The remaining notes are on the crystal's structure and ground state.", "The gap in r²SCAN+rVV10 is typically 20 to 30% too narrow, by our tests."], "caution": "Some of these results are doubtful; see the notes after them.", "structure": {"cell": {"a": 4.47, "c": 7.723}, "sites": [["Ba", "1a", 0, 0, 0], ["Mg", "2d", "1/3", "2/3", 0.3772], ["As", "2d", "1/3", "2/3", 0.7265]], "relaxed_in": "r²SCAN+rVV10", "starting_structure": "a calculated one from the Materials Project"}, "values": {"gap_slope_with_pressure_meV_per_GPa": -11.8, "gap_slope_with_log_volume_eV": 0.6, "least_direct_gap_slope_with_log_volume_eV": null, "hydrostatic_bulk_modulus_GPa": 50.8}, "ground_state": {"method": "r²SCAN+rVV10", "program": "dft", "energy_above_hull_meV_per_atom": 0, "band_gap_eV": 1.4, "magnetic_order": "none"}, "notes_on_the_results": {"notes": ["With 2% less and more volume (steps of 0.02 in ln V), and the shape and atoms relaxed, the pressure changes by +1.06 and −0.97 GPa, which is a bulk modulus of 50.8 GPa. Each 1% of volume changes a by 0.34% and c by 0.32%.", "The r²SCAN+rVV10 gap changes by −13 meV when squeezed and by +11 meV when stretched, so dE/d ln V is 0.60 eV and dE/dP is −11.8 meV per GPa.", "The least direct gap changes by +25 meV when squeezed and by −81 meV when stretched. Those make no single slope. The squeezed side alone gives a dE/d ln V of −1.27 eV and the stretched side −4.03, and neither counts as a result.", "A slope of under 1 eV in the volume is within the method's error, so even its sign is unsure."]}, "run_times": {"this_property": ["r²SCAN+rVV10 relaxation in a fixed cell, 5 runs (5 atoms, 375 k-points): from 7 s (1 step) to 17 s (3 steps) on 16 vCPUs, summing to 60 s.", "r²SCAN+rVV10 single point with band energies, 3 runs (5 atoms, 75 k-points, bands at 47 k-points): 4 s each on 4 vCPUs (AMD EPYC), summing to 12 s.", "Together these used 17 vCPU-minutes."]}}